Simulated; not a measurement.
{"formula": "Li3CrF6", "space_group": "Pna2_1", "property": "band gap", "method": {"name": "HSE06, without phonons or spin–orbit coupling", "program": "dft", "known_error": "In our tests on 44 magnetic insulators of 3d metals, HSE06 missed the measured gap, mostly an edge of absorption, by 0.7 eV on average, and was usually too wide."}, "notes": ["Excitations within a partly filled d shell can absorb light far below this gap.", "Coordinates of k are in the reciprocal axes of the conventional cell.", "The remaining notes are on the crystal's structure and ground state.", "r²SCAN+U can choose the wrong magnetic order, or give one to a crystal that really has none."], "caution": "The crystal's structure or ground state is in some doubt; see the notes after the results.", "structure": {"cell": {"a": 9.499, "b": 8.376, "c": 4.97}, "sites": [["Li", "4a", 0.1017, 0.0521, 0], ["Li", "4a", 0.1256, 0.6397, 0.4911], ["Li", "4a", 0.1491, 0.4492, 0.9968], ["Cr", "4a", 0.1286, 0.2606, 0.4975], ["F", "4a", 0.0101, 0.4167, 0.6733], ["F", "4a", 0.022, 0.2559, 0.1714], ["F", "4a", 0.0229, 0.0924, 0.6528], ["F", "4a", 0.23, 0.4398, 0.3513], ["F", "4a", 0.2397, 0.2666, 0.8167], ["F", "4a", 0.249, 0.1111, 0.3167]], "relaxed_in": "r²SCAN+U (U = 1 eV on Cr)", "starting_structure": "a calculated one from the Materials Cloud three-dimensional crystals database, as copied in the data set Massive Atomic Diversity"}, "values": {"band_gap_eV": 6.05, "gap_type": "direct", "valence_top_at": "zone-boundary point k = (0, 0.5, 0.5)", "conduction_bottom_at": "zone-boundary point k = (0, 0.5, 0.5)", "least_direct_gap_eV": 6.05, "sizes_of_the_largest_moments_within_atomic_spheres_μB": {"Cr": 2.42}}, "ground_state": {"method": "r²SCAN+U", "program": "dft", "energy_above_hull_meV_per_atom": 0, "band_gap_eV": 4.27, "magnetic_order": "antiferromagnetic", "kind_of_order_is_decided_in_this_method": false}, "notes_on_the_results": {"notes": ["The remaining notes are on the crystal's structure and ground state.", "The magnetic order is undecided, since the lowest states are too close to rank with confidence."]}, "run_times": {"this_property": ["HSE06 single point (40 atoms, 16 k-points, spin-polarised): 6.5 min on 16 vCPUs (AMD EPYC)."]}}